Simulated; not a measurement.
{"formula": "AgBiOSe", "space_group": "P4/nmm", "property": "band gap", "method": {"name": "HSE06, without phonons or spin–orbit coupling, but for the values that name the coupling", "program": "dft", "known_error": "In our tests on 56 compounds of Tl, Pb or Bi, HSE06 without spin–orbit coupling missed the measured gap by 0.5 eV on average, and was usually too wide."}, "notes": ["HSE06's band edges were sought on its k-mesh, at points where the ground state's bands lie at or near their edges, and where its own levels pointed to a narrower gap. So a place that symmetry doesn't fix is usually taken from those bands, and is only rough.", "The change that spin–orbit coupling makes to the gap is from HSE06 made self-consistent with it.", "In our tests on 16 gaps under 4 eV, HSE06 with the coupling was 0.2 eV narrower than measured on average, and it can be 1 eV narrower in an ionic crystal.", "Coordinates of k are in the reciprocal axes of the conventional cell.", "The remaining notes are on the crystal's structure and ground state.", "The ground state's two gaps alone don't show whether spin–orbit coupling has inverted the bands."], "values": {"band_gap_eV": 1.13, "gap_type": "indirect", "valence_top_at": "near k = (0.18, 0.18, 0)", "conduction_bottom_at": "Z", "least_direct_gap_eV": 1.36, "least_direct_gap_at": "Z", "band_gap_with_spin_orbit_eV": 0.88, "least_direct_gap_with_spin_orbit_eV": 1.0}, "measured": ["Measured: band gap 0.96 eV (powder, optical characterization).", "Measured: band gap 0.95 eV (powder, diffuse reflectance)."], "structure": {"origin_choice": 2, "cell": {"a": 3.992, "c": 9.575}, "sites": [["Ag", "2a", 0.75, 0.25, 0], ["Bi", "2c", 0.25, 0.25, 0.3716], ["O", "2b", 0.75, 0.25, 0.5], ["Se", "2c", 0.25, 0.25, 0.7982]], "relaxed_in": "r²SCAN", "starting_structure": "a calculated one, made by putting other elements into a structure from the Materials Project or the Crystallography Open Database and relaxing it with the learned potential PET-OMat"}, "ground_state": {"method": "r²SCAN", "program": "dft", "energy_above_hull_meV_per_atom": 0, "band_gap_eV": 0.75, "band_gap_with_spin_orbit_eV": 0.54, "magnetic_order": "none"}, "run_times": {"this_property": ["HSE06 single point with band energies (8 atoms, 147 k-points, bands at 6 k-points): 33 s on 16 vCPUs (AMD EPYC).", "HSE06 single point (8 atoms, 147 k-points): 26 s on 16 vCPUs (AMD EPYC).", "HSE06+SOC single point with band energies (8 atoms, 147 k-points, bands at 2 k-points): 2.6 min on 32 vCPUs (AMD EPYC).", "Together these used 1.7 vCPU-hours."]}}